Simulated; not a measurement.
{"formula": "Ba2LaRuO6", "space_group": "R-3", "property": "quasiparticle band gap", "method": {"name": "G₀W₀ from r²SCAN, without phonons or spin–orbit coupling", "program": "VASP 6.6.1", "known_error": "We have no test on such magnets, and in our tests on 16 magnetic insulators of 3d metals, G₀W₀ from r²SCAN missed the measured gap, mostly an optical one, by 0.35 eV on average and by 1.1 at worst, and was usually too narrow."}, "notes": ["Whether the gap is direct is judged in the zone of the magnetic cell, which is twice as large as the crystal's primitive cell and folds its bands.", "Spin–orbit coupling on Ru could move the gap by tenths of an eV or more, either way.", "VASP gives the quasiparticle levels, in the ground state's magnetic order, and our own scripts extrapolate them in k-points and basis and interpolate them between k-points.", "The remaining notes are on the crystal's structure and ground state.", "A measured crystal that otherwise matches it is reported with a distortion to a lower symmetry, which the calculated one lacks.", "r²SCAN can choose the wrong magnetic order, or give one to a crystal that really has none."], "caution": "The crystal's structure or ground state is in some doubt; see the notes after the results.", "structure": {"cell": {"a": 6.085, "c": 14.678}, "sites": [["Ba", "6c", 0, 0, 0.2519], ["La", "3a", 0, 0, 0], ["Ru", "3b", 0, 0, 0.5], ["O", "18f", 0.0334, 0.4721, 0.2434]], "relaxed_in": "r²SCAN", "starting_structure": "a calculated one from the Materials Project"}, "values": {"band_gap_eV": 2.16, "gap_type": "indirect, but nearly direct", "least_direct_gap_eV": 2.32, "numerical_error_eV": 0.16, "band_gap_with_spin_orbit_eV": null, "band_gap_in_r²SCAN_eV": 1.15, "quasiparticle_weight_at_valence_top": 0.73, "quasiparticle_weight_at_conduction_bottom": 0.74}, "ground_state": {"method": "r²SCAN", "program": "our DFT code", "energy_above_hull_meV_per_atom": 0, "band_gap_eV": 1.16, "magnetic_order": "antiferromagnetic"}, "notes_on_the_results": {"notes": ["By their charge within the atoms' spheres, the states at the top are 42% Ru d and 40% O p, and those at the bottom 60% Ru d and 10% O p. In these runs r²SCAN's own gap is 1.15 eV. The electrons' permittivity ε∞, in the RPA on r²SCAN's orbitals, is 5.2 on the finest mesh, and 5.5 on the one before. The quasiparticles' weights Z are 0.73 at the top and 0.74 at the bottom.", "Convergence: meshes of 2, 8 and 12 k-points, with the screening and the empty bands cut off at 100 eV, put the two edge states 2.09 eV apart. Extrapolating the mesh changes that by +0.01 eV, and extrapolating the basis by +0.07 eV. These steps are numerical, and only their sum is G₀W₀'s gap. The basis's effect was found by G₀W₀ from r²SCAN+U on a coarse mesh, in the chemical cell with parallel spins, with cutoffs of up to 360 eV, and carried to these states by a fit on their orbitals. The gap's numerical error is about ±0.16 eV, mostly from the basis.", "With spin–orbit coupling and the spins along c, the gap is 2.15 eV. The shifts are those of like states in self-consistent r²SCAN+U, at the edges' k-points and others near them in energy. That run has a U of 4 eV, starts from the collinear filling of the d orbitals, and tries no other. These values with the coupling are unsure, since on Ru the coupling may be strong enough to reorder a shell or to bring another level to the gap, which such shifts would miss.", "The remaining notes are on the crystal's structure and ground state.", "The ground state leaves out spin–orbit coupling, which is strong on Ru, and can change or remove the moments, and with them the order and any gap."]}, "run_times": {"this_property": ["Our DFT code, r²SCAN single point with band energies (20 atoms, 108 k-points, bands at 5 k-points, spin-polarised): 18 s on 16 vCPUs (AMD EPYC)."]}}